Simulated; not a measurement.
{"series": "The Σ41 (910)[001] symmetric tilt boundary in bcc crystals", "what_changes": "the crystal", "about": "These values are gathered from the members' own records, and the series may have further members that aren't given here. A pair of members is compared in the methods that have both. The methods disagree on it if two put it in opposite orders, each by more than any stated margin, and it's otherwise too close to tell if one is within that margin. Signs are counted likewise. A percentage is null where the mean size is within the margin. Agreement between methods doesn't show that they're right.", "quantities": [{"quantity": "the boundary's energy, in J/m²", "methods_and_checks": [{"for": ["Mo", "Nb", "Ta", "W"], "about": "DFT at 0 K in the DFT code, on the lowest form that a search with potentials found, but for any that was set aside. r²SCAN relaxed it, and PBEsol and RPBE are single points, scaled to their own bulk volumes. The parted faces keep the boundary's repeat, with no larger reconstruction, and may keep part of the boundary. This sort missed its lab check, of clean boundaries in metals. The median of three of our higher-energy boundaries stood for a polycrystal. The energies were measured hot, and ours are at 0 K. Works of separation are unchecked."}, {"for": ["V"], "about": "DFT at 0 K in the DFT code, on the lowest form that a search with potentials found, but for any that was set aside. The parted faces keep the boundary's repeat, with no larger reconstruction, and may keep part of the boundary. This sort missed its lab check, of clean boundaries in metals. The median of three of our higher-energy boundaries stood for a polycrystal. The energies were measured hot, and ours are at 0 K. Works of separation are unchecked."}], "members": [{"member": "Mo", "note": "The grains are distorted even in their middles (an atom's neighbours lie up to 0.17 Å from their places), so the two boundaries interact. ", "r²SCAN": 1.555, "PBEsol": 1.53, "RPBE": 1.406}, {"member": "Nb", "note": "The grains are distorted even in their middles (an atom's neighbours lie up to 0.21 Å from their places), so the two boundaries interact. ", "r²SCAN": 0.681, "PBEsol": 0.742, "RPBE": 0.681}, {"member": "Ta", "note": "Few or none of the search's random starts led straight to this form, so a lower one may well exist.", "r²SCAN": 1.036, "PBEsol": 1.041, "RPBE": 0.956}, {"member": "V"}, {"member": "W", "note": "The grains are distorted even in their middles (an atom's neighbours lie up to 0.13 Å from their places), so the two boundaries interact. ", "r²SCAN": 1.994, "PBEsol": 1.919, "RPBE": 1.791}]}, {"quantity": "the work of separation, in J/m²", "methods_and_checks": [{"for": ["Mo", "Nb", "Ta", "W"], "about": "DFT at 0 K in the DFT code, on the lowest form that a search with potentials found, but for any that was set aside. r²SCAN relaxed it, and PBEsol and RPBE are single points, scaled to their own bulk volumes. The parted faces keep the boundary's repeat, with no larger reconstruction, and may keep part of the boundary. This sort missed its lab check, of clean boundaries in metals. The median of three of our higher-energy boundaries stood for a polycrystal. The energies were measured hot, and ours are at 0 K. Works of separation are unchecked."}, {"for": ["V"], "about": "DFT at 0 K in the DFT code, on the lowest form that a search with potentials found, but for any that was set aside. The parted faces keep the boundary's repeat, with no larger reconstruction, and may keep part of the boundary. This sort missed its lab check, of clean boundaries in metals. The median of three of our higher-energy boundaries stood for a polycrystal. The energies were measured hot, and ours are at 0 K. Works of separation are unchecked."}], "members": [{"member": "Mo", "note": "The grains are distorted even in their middles (an atom's neighbours lie up to 0.17 Å from their places), so the two boundaries interact. ", "r²SCAN": 5.44, "PBEsol": 5.66, "RPBE": 4.66}, {"member": "Nb", "note": "The grains are distorted even in their middles (an atom's neighbours lie up to 0.21 Å from their places), so the two boundaries interact. ", "r²SCAN": 4.3, "PBEsol": 4.59, "RPBE": 3.71}, {"member": "Ta", "note": "Few or none of the search's random starts led straight to this form, so a lower one may well exist.", "r²SCAN": 4.49, "PBEsol": 4.66, "RPBE": 3.86}, {"member": "V"}, {"member": "W", "note": "The grains are distorted even in their middles (an atom's neighbours lie up to 0.13 Å from their places), so the two boundaries interact. ", "r²SCAN": 6.6, "PBEsol": 6.72, "RPBE": 5.72}]}, {"quantity": "the excess volume, in Å³/Å²", "methods_and_checks": [{"for": ["Mo", "Nb", "Ta", "W"], "about": "DFT at 0 K in the DFT code, on the lowest form that a search with potentials found, but for any that was set aside. r²SCAN relaxed it, and PBEsol and RPBE are single points, scaled to their own bulk volumes. The parted faces keep the boundary's repeat, with no larger reconstruction, and may keep part of the boundary. This sort missed its lab check, of clean boundaries in metals. The median of three of our higher-energy boundaries stood for a polycrystal. The energies were measured hot, and ours are at 0 K. Works of separation are unchecked."}, {"for": ["V"], "about": "DFT at 0 K in the DFT code, on the lowest form that a search with potentials found, but for any that was set aside. The parted faces keep the boundary's repeat, with no larger reconstruction, and may keep part of the boundary. This sort missed its lab check, of clean boundaries in metals. The median of three of our higher-energy boundaries stood for a polycrystal. The energies were measured hot, and ours are at 0 K. Works of separation are unchecked."}], "members": [{"member": "Mo", "note": "The grains are distorted even in their middles (an atom's neighbours lie up to 0.17 Å from their places), so the two boundaries interact. ", "r²SCAN": 0.13}, {"member": "Nb", "note": "The grains are distorted even in their middles (an atom's neighbours lie up to 0.21 Å from their places), so the two boundaries interact. ", "r²SCAN": 0.07}, {"member": "Ta", "note": "Few or none of the search's random starts led straight to this form, so a lower one may well exist.", "r²SCAN": 0.14}, {"member": "V"}, {"member": "W", "note": "The grains are distorted even in their middles (an atom's neighbours lie up to 0.13 Å from their places), so the two boundaries interact. ", "r²SCAN": 0.17}]}]}